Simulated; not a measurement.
{"formula": "Pb3O(BO3)F", "space_group": "Pbcm", "property": "effective masses", "method": {"name": "r²SCAN+rVV10 without spin–orbit coupling or phonons, as the bare bands' conductivity masses, averaged over each edge's carriers at 300 K", "program": "The DFT code and BoltzTraP2 26.3.1", "known_error": "In our tests against HSE06 with spin–orbit coupling, r²SCAN's mean masses were 8% off for the electrons of 12 semiconductors and 13% off for the holes of nine, which were mostly too light."}, "notes": ["A carrier's mass is the harmonic mean over directions.", "The distance to the next band is the least at one k-point, among the states within 0.1 eV of the edge.", "Spin–orbit coupling on its heavy atoms can change the masses markedly.", "The remaining notes are on the crystal's structure and ground state.", "The gap in r²SCAN+rVV10 is typically 20 to 30% too narrow, by our tests.", "With spin–orbit coupling a gap in r²SCAN+rVV10 is usually too narrow, so it needn't be nearer the real one than the gap without."], "caution": "The crystal's structure or ground state is in some doubt; see the notes after the results.", "values": {"electron_mass_mₑ": 0.74, "electron_masses_by_direction_mₑ": {"along b": 0.46, "along c": 0.8, "along a": 1.6}, "electron_density_of_states_mass_mₑ": 0.87, "effective_density_of_conduction_states_at_300_K_per_cm3": 2e+19, "conduction_bottom_at": "Γ", "distance_to_the_next_conduction_band_eV": 0.42, "hole_mass_mₑ": 1.6, "hole_masses_by_direction_mₑ": {"along a": 0.8, "along b": 2.5, "along c": 4.1}, "hole_density_of_states_mass_mₑ": 1.8, "effective_density_of_valence_states_at_300_K_per_cm3": 5.9e+19, "valence_top_at": "Γ", "distance_to_the_next_valence_band_eV": 0.0}, "structure": {"cell": {"a": 7.541, "b": 6.449, "c": 11.978}, "sites": [["Pb", "4d", 0.1105, 0.0579, 0.25], ["Pb", "8e", 0.3349, 0.5326, 0.1052], ["B", "4c", 0.0237, 0.25, 0], ["O", "4c", 0.2066, 0.25, 0], ["O", "4d", 0.1907, 0.418, 0.25], ["O", "8e", 0.0671, 0.7047, 0.097], ["F", "4d", 0.4324, 0.7978, 0.25]], "relaxed_in": "r²SCAN+rVV10", "starting_structure": "a calculated one from the Materials Project"}, "ground_state": {"method": "r²SCAN+rVV10", "program": "dft", "energy_above_hull_meV_per_atom": 4, "magnetic_order": "none"}, "notes_on_the_results": {"notes": ["The remaining notes are on the crystal's structure and ground state.", "The ground state's band edges weren't searched for again with spin–orbit coupling, so its gap with that may be too wide."]}, "run_times": {"this_property": ["r²SCAN+rVV10 single point with band energies, 5 runs (36 atoms, 18 k-points): from 16 s (bands at 27 k-points) to 1.7 min (bands at 320 k-points) on 16 vCPUs, summing to 4.8 min.", "BoltzTraP2, band interpolation and Boltzmann transport (36 atoms, 6 bands, 309 irreducible k-points): 4 s on 4 vCPUs (AMD EPYC).", "Together these used 77 vCPU-minutes."]}}